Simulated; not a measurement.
{"material": "amorphous SiO₂/largely crystalline HfO₂ with an oxide layer of 75% Nb and 25% Dy", "family": "dipole layers between amorphous silica and largely crystalline hafnia", "design": {"dopant": "Dy", "codopant": "Nb", "share": 75}, "added_cations_1e14_per_cm2": {"Dy": 1.81, "Nb": 5.44}, "method": "Learned potentials made this structure. NEP89 quenched the two films, and PET-MAD relaxed them, and then, with every mass set to 25 u, melted the middle of the stack at 5000 K, held it at 3200 K for 4.5 ps, cooled it to 1400 K in 9 ps and then to 100 K, and relaxed it. r²SCAN in our DFT code at 500 eV (PAW, Γ point, dipole correction) then relaxed it for up to 12 steps, towards 0.12 eV/Å. Atoms tagged 0 stayed where the potentials put them, and those tagged 2 moved as one body. The undoped stacks' and crystalline oxides' values were calculated beforehand in our DFT code, with the same PAW files. A threshold shift is the vacuum step of a blank, which is the same stack with a layer of HfO₂, less this stack's. The learned potential is poor for open 4f shells, so it melted Y in place of Dy, and only the DFT relaxation tells the two apart. There Dy is trivalent, with its 4f electrons held in the core, so their levels are left out of the gap.", "check_against_measurements": "This method missed its check: for six elements, differences between mean shifts were 0.32 V off, where 0.25 was allowed and predicting no change gives 0.44. That supports a large change's direction, and not its size. The other quantities are unchecked. Measured with Dy alone, in other stacks: about −0.25 V from a 1 nm cap, of which an unknown share reached the interface (Van Elshocht et al., Journal of Vacuum Science and Technology B 27, 209, 2009). No measured shift was compared for Nb.", "limits": "There is no silicon channel, gate metal or fixed charge, and the layer was put at the interface by hand. The potentials have no explicit long-range electrostatics. PET-MAD's energies favour large dipoles more than r²SCAN's do, so it probably exaggerates differences between layers. The slab's free faces can set its gap. The melt's height is fixed by an assumed volume for each oxide, which the added thickness mostly repeats.", "note": "This is one small glass. Its step scatters from glass to glass by 0.6 to 1.2 V, depending on the layer, so only the mean of many is a prediction. A state's shares are as our DFT code divides it among the atoms, and another division would give other shares.", "caution": "Some of these results are doubtful; see the notes after them.", "zero_of_the_shifts": "The blank only adds HfO₂ to HfO₂, which should shift nothing, yet its vacuum step lies 0.26 ± 0.05 V from that of the stack with no layer, for an unknown cause. So the zero of these shifts is unsure by about that much, and those from the blank were mostly more negative than the measured ones. This layer's mean shift is negative from the blank and positive from the stack with no layer, so the calculation doesn't show which way it moves a threshold.", "threshold_shift_of_all_cells_V": {"mean": -0.151, "standard_error": 0.07, "cells": 128, "mean_from_the_stack_with_no_layer": 0.113}, "r2SCAN": {"vacuum_step_hafnia_less_silica_eV": -2.831, "slab_gap_eV": 3.063, "highest_filled_state_shares": {"Si": 0.03, "O": 0.95, "Hf": 0.0, "Nb": 0.0, "Dy": 0.01}, "lowest_empty_state_shares": {"Si": 0.0, "O": 0.32, "Hf": 0.07, "Nb": 0.6, "Dy": 0.01}, "threshold_shift_V": 1.137, "largest_force_left_eV_per_angstrom": 0.218, "dopants": {"Dy": {"effective_coordination_number": 4.85, "oxygen_bond_angstrom": 2.242, "share_of_its_oxygens_on_Si": 0.33, "share_of_its_oxygens_on_Hf": 0.22}, "Nb": {"effective_coordination_number": 4.52, "oxygen_bond_angstrom": 1.907, "share_of_its_oxygens_on_Si": 0.14, "share_of_its_oxygens_on_Hf": 0.68}}, "Si_O_Si_bridges": 43, "oxygens_on_one_Si": 10, "O_O_bonds": 0}, "structure_from_the_learned_potentials": {"cell_angstrom": [10.5, 10.5, 30.0], "elements": "Si O O O O O Si O O O O O Si Si O Si O O O Si O O O Si O Si Si Si O O Si Si O Si Si Si O O O Si Si O Si O O Si O O O O O Si O Si O O O O Si O Si O Si O O O O O O O O O O O O O O O Hf Hf O O O O O Hf Hf Hf Hf O O O O O O O Hf O Hf Hf O Hf O Hf Hf O O O O O Hf O O O O O O Hf O O O Hf O O Hf Hf O Hf O O Hf O Hf Hf O Hf O O O O O O Hf Hf Nb Nb O O O O O O Dy O Nb O O Nb O O Nb O O Dy Nb O O O O O", "tags": "11011111001111111000010010000111011000100000100000101010101000101110011111122212122121211121221121222221222111211212211212111112221221221112221111111111111111111111111111", "positions_angstrom": [[0.095, 1.077, 11.828], [1.318, 4.653, 13.137], [5.498, 1.942, 7.964], [5.587, 7.575, 12.017], [0.395, 10.013, 11.767], [3.634, 7.75, 10.247], [2.49, 6.757, 9.638], [5.117, 4.07, 15.263], [8.62, 5.064, 6.865], [3.021, 6.167, 8.171], [3.959, 1.387, 12.727], [7.688, 3.888, 11.085], [5.006, 8.428, 10.771], [6.725, 3.217, 12.193], [0.707, 7.096, 12.516], [1.375, 3.879, 14.553], [7.923, 6.336, 11.96], [2.45, 4.68, 5.962], [6.457, 4.384, 8.193], [3.416, 8.642, 6.426], [3.221, 0.674, 7.604], [8.286, 5.83, 9.393], [1.993, 8.897, 7.222], [6.089, 3.212, 7.142], [3.764, 3.846, 18.949], [8.752, 9.887, 7.487], [2.376, 6.126, 6.656], [6.188, 8.374, 7.976], [5.011, 3.895, 6.139], [3.936, 1.581, 10.077], [0.92, 5.646, 11.91], [4.758, 1.058, 11.387], [9.232, 0.253, 6.187], [8.52, 5.267, 10.892], [2.503, 1.501, 13.402], [0.744, 7.982, 7.748], [3.233, 3.182, 7.957], [9.786, 8.64, 7.659], [1.126, 7.586, 9.274], [7.53, 5.58, 7.98], [8.826, 3.444, 6.766], [0.48, 1.343, 7.805], [0.002, 1.269, 6.245], [3.533, 9.895, 5.395], [2.099, 5.648, 10.746], [3.462, 3.5, 6.358], [7.404, 2.807, 6.294], [4.726, 8.61, 7.359], [8.807, 0.345, 8.806], [3.287, 2.171, 5.451], [7.633, 8.37, 13.538], [3.953, 1.818, 8.506], [2.568, 2.747, 14.456], [2.821, 0.724, 5.998], [3.755, 5.726, 13.791], [9.991, 2.781, 5.838], [6.183, 1.821, 11.543], [9.069, 2.975, 8.308], [6.867, 7.1, 12.875], [6.768, 6.92, 7.558], [9.789, 1.638, 8.865], [0.836, 6.633, 6.818], [5.178, 4.949, 13.91], [7.237, 9.408, 7.313], [4.853, 9.954, 11.269], [10.199, 1.79, 10.405], [9.562, 1.317, 13.063], [3.229, 7.18, 5.744], [1.272, 0.677, 5.484], [10.079, 5.053, 11.189], [4.256, 6.707, 16.425], [6.103, 8.46, 9.577], [0.907, 8.829, 20.396], [8.928, 5.323, 20.97], [9.017, 1.952, 20.888], [10.05, 5.44, 24.556], [1.993, 5.446, 24.595], [7.561, 3.697, 22.787], [2.461, 1.976, 19.112], [0.845, 0.19, 24.176], [5.938, 2.331, 17.513], [10.087, 3.689, 22.598], [1.994, 8.939, 24.595], [6.159, 8.862, 20.805], [4.794, 5.452, 24.537], [10.281, 0.259, 20.432], [3.425, 8.944, 23.06], [10.306, 3.589, 20.467], [2.386, 5.328, 19.273], [3.612, 8.961, 20.889], [4.796, 1.951, 24.538], [1.061, 1.934, 20.736], [10.087, 7.191, 22.599], [4.836, 7.196, 22.578], [3.96, 1.949, 20.798], [6.48, 0.402, 19.274], [8.678, 5.447, 23.083], [9.64, 9.144, 15.347], [8.677, 1.947, 23.082], [0.845, 7.192, 24.177], [7.563, 7.199, 22.787], [6.086, 0.2, 24.17], [4.795, 8.949, 24.534], [8.814, 2.218, 14.663], [0.846, 3.691, 24.177], [2.307, 0.192, 22.777], [4.835, 3.695, 22.582], [1.462, 1.881, 12.246], [8.249, 7.021, 19.286], [3.608, 5.451, 20.927], [6.087, 3.698, 24.17], [5.434, 4.185, 12.515], [3.666, 0.062, 18.976], [7.235, 5.449, 24.6], [5.777, 7.845, 18.578], [2.309, 3.695, 22.78], [10.05, 8.948, 24.554], [7.552, 9.096, 19.25], [0.085, 7.462, 18.325], [1.996, 1.941, 24.595], [8.914, 8.982, 20.891], [6.087, 7.199, 24.167], [6.084, 5.625, 20.492], [6.706, 5.318, 17.766], [4.851, 7.311, 20.371], [6.308, 7.091, 16.808], [7.787, 8.81, 17.179], [3.426, 1.944, 23.063], [7.237, 1.951, 24.605], [7.559, 0.201, 22.788], [4.989, 3.816, 20.516], [7.234, 8.95, 24.601], [3.425, 5.446, 23.062], [4.978, 0.043, 20.509], [2.306, 7.194, 22.775], [8.677, 8.95, 23.081], [8.963, 3.763, 18.869], [1.233, 3.642, 18.909], [8.935, 0.176, 18.919], [4.834, 0.197, 22.581], [10.054, 1.941, 24.551], [10.085, 0.188, 22.596], [10.038, 7.209, 20.372], [7.792, 1.919, 18.45], [9.865, 7.603, 16.55], [4.599, 2.509, 16.301], [4.844, 1.042, 15.319], [8.365, 6.634, 16.119], [6.732, 3.288, 19.817], [7.488, 0.529, 14.698], [1.194, 0.307, 18.873], [7.461, 3.172, 13.63], [0.743, 8.909, 13.529], [5.816, 8.735, 15.57], [2.309, 9.15, 18.996], [10.44, 3.313, 14.946], [8.506, 1.974, 16.671], [7.625, 9.351, 15.164], [2.01, 4.823, 15.744], [0.859, 5.598, 20.487], [2.859, 6.494, 15.242], [2.776, 8.156, 14.384], [0.778, 7.027, 15.574], [3.669, 9.737, 15.583], [7.625, 5.111, 19.344], [6.302, 6.154, 14.116], [2.365, 8.963, 17.192], [2.998, 1.987, 17.174], [3.107, 7.216, 19.088], [2.157, 0.154, 14.226]]}, "structure_after_r2SCAN": {"cell_angstrom": [10.5, 10.5, 30.0], "elements": "Si O O O O O Si O O O O O Si Si O Si O O O Si O O O Si O Si Si Si O O Si Si O Si Si Si O O O Si Si O Si O O Si O O O O O Si O Si O O O O Si O Si O Si O O O O O O O O O O O O O O O Hf Hf O O O O O Hf Hf Hf Hf O O O O O O O Hf O Hf Hf O Hf O Hf Hf O O O O O Hf O O O O O O Hf O O O Hf O O Hf Hf O Hf O O Hf O Hf Hf O Hf O O O O O O Hf Hf Nb Nb O O O O O O Dy O Nb O O Nb O O Nb O O Dy Nb O O O O O", "tags": "11011111001111111000010010000111011000100000100000101010101000101110011111122212122121211121221121222221222111211212211212111112221221221112221111111111111111111111111111", "positions_angstrom": [[0.188, 1.092, 11.71], [1.336, 4.993, 13.257], [5.498, 1.942, 7.964], [5.654, 7.492, 11.91], [0.694, 10.11, 11.43], [3.653, 7.739, 10.222], [2.494, 6.768, 9.619], [5.051, 3.98, 14.933], [8.62, 5.064, 6.865], [3.021, 6.167, 8.171], [3.947, 1.46, 12.65], [7.755, 3.739, 10.821], [5.017, 8.411, 10.745], [6.81, 3.14, 11.972], [0.434, 7.199, 12.227], [1.349, 3.934, 14.527], [7.934, 6.099, 11.924], [2.45, 4.68, 5.962], [6.457, 4.384, 8.193], [3.416, 8.642, 6.426], [3.221, 0.674, 7.604], [8.349, 5.841, 9.36], [1.993, 8.897, 7.222], [6.089, 3.212, 7.142], [3.251, 4.112, 18.463], [8.752, 9.887, 7.487], [2.376, 6.126, 6.656], [6.188, 8.374, 7.976], [5.011, 3.895, 6.139], [3.936, 1.525, 10.064], [0.844, 5.73, 11.821], [4.766, 1.008, 11.355], [9.232, 0.253, 6.187], [8.573, 5.137, 10.788], [2.479, 1.562, 13.282], [0.744, 7.982, 7.748], [3.233, 3.182, 7.957], [9.786, 8.64, 7.659], [1.127, 7.587, 9.275], [7.53, 5.58, 7.98], [8.826, 3.444, 6.766], [0.48, 1.343, 7.805], [0.002, 1.269, 6.245], [3.533, 9.895, 5.395], [2.098, 5.675, 10.757], [3.462, 3.5, 6.358], [7.404, 2.807, 6.294], [4.726, 8.61, 7.359], [8.807, 0.345, 8.806], [3.287, 2.171, 5.451], [7.786, 8.301, 13.286], [3.953, 1.818, 8.506], [2.574, 2.84, 14.323], [2.821, 0.724, 5.998], [3.815, 5.706, 13.418], [9.991, 2.781, 5.838], [6.221, 1.713, 11.468], [9.069, 2.975, 8.308], [6.944, 7.022, 12.745], [6.768, 6.92, 7.558], [9.789, 1.638, 8.865], [0.836, 6.633, 6.818], [5.214, 4.915, 13.648], [7.237, 9.408, 7.313], [4.822, 9.898, 11.344], [10.134, 1.867, 10.408], [9.721, 0.939, 13.05], [3.229, 7.18, 5.744], [1.272, 0.677, 5.484], [10.117, 4.882, 11.175], [3.947, 7.002, 15.885], [6.115, 8.522, 9.571], [0.423, 8.919, 19.781], [8.457, 5.479, 20.502], [8.516, 2.077, 20.34], [9.559, 5.583, 24.068], [1.502, 5.589, 24.107], [7.07, 3.841, 22.299], [1.988, 2.223, 18.656], [0.354, 0.333, 23.688], [5.62, 2.448, 17.229], [9.596, 3.833, 22.11], [1.503, 9.082, 24.107], [5.673, 8.995, 20.348], [4.304, 5.595, 24.049], [9.875, 0.375, 19.966], [2.934, 9.088, 22.572], [9.857, 3.744, 20.011], [1.764, 5.575, 18.696], [3.112, 9.127, 20.436], [4.305, 2.094, 24.05], [0.569, 2.113, 20.318], [9.596, 7.335, 22.111], [4.345, 7.34, 22.09], [3.482, 2.083, 20.241], [6.125, 0.552, 18.941], [8.187, 5.591, 22.595], [9.524, 9.206, 15.249], [8.186, 2.091, 22.594], [0.354, 7.336, 23.689], [7.072, 7.343, 22.299], [5.595, 0.343, 23.682], [4.304, 9.092, 24.046], [8.828, 2.109, 14.486], [0.356, 3.834, 23.689], [1.816, 0.335, 22.289], [4.344, 3.838, 22.094], [1.414, 2.064, 12.192], [7.983, 7.178, 18.742], [3.131, 5.649, 20.44], [5.596, 3.842, 23.682], [5.568, 4.167, 12.271], [3.392, -0.028, 18.323], [6.744, 5.592, 24.112], [5.402, 7.921, 18.126], [1.818, 3.838, 22.292], [9.559, 9.091, 24.066], [7.123, 9.211, 18.85], [0.077, 6.924, 17.97], [1.506, 2.084, 24.107], [8.487, 9.08, 20.458], [5.596, 7.342, 23.679], [5.633, 5.805, 19.984], [6.35, 5.43, 17.245], [4.375, 7.442, 19.894], [6.047, 7.235, 16.359], [7.316, 8.984, 16.803], [2.935, 2.087, 22.575], [6.746, 2.094, 24.117], [7.068, 0.344, 22.3], [4.477, 4.031, 20.005], [6.744, 9.094, 24.113], [2.934, 5.59, 22.574], [4.512, 0.172, 20.004], [1.816, 7.338, 22.288], [8.186, 9.093, 22.593], [8.525, 3.94, 18.414], [0.73, 3.79, 18.43], [8.568, 0.233, 18.479], [4.343, 0.341, 22.094], [9.564, 2.084, 24.063], [9.594, 0.331, 22.108], [9.648, 7.262, 19.935], [7.432, 2.043, 18.161], [9.838, 7.541, 16.211], [4.313, 2.5, 15.968], [4.604, 0.915, 15.203], [8.214, 6.825, 15.835], [6.295, 3.506, 19.43], [7.352, 0.564, 14.348], [0.875, 0.485, 18.501], [7.642, 3.129, 13.356], [0.485, 9.055, 13.229], [5.671, 8.743, 14.954], [1.902, 9.258, 18.482], [10.446, 3.248, 14.777], [8.27, 2.027, 16.407], [7.513, 9.395, 14.848], [1.978, 4.889, 15.721], [0.459, 5.637, 20.198], [2.656, 6.461, 14.664], [2.475, 8.165, 13.94], [0.532, 6.882, 15.073], [3.471, 9.564, 15.319], [7.181, 5.257, 18.868], [6.304, 6.124, 14.006], [1.672, 8.997, 16.694], [2.669, 2.096, 16.827], [2.745, 7.392, 18.585], [2.067, 0.206, 14.049]]}, "notes_on_the_results": {"known_limit": "Where our DFT code holds a lanthanide's 4f shell in the core, it uses pslibrary's PAW files with an added f projector. That projector was set by agreement with VASP, so a repeat in VASP isn't wholly independent. "}, "run_times": ["melt and quench of 2 cells with the learned potential PET-MAD, 64 runs (170 atoms): 2,602 to 6,623 s each on 4 vCPUs (AMD EPYC, Intel Xeon).", "r²SCAN relaxation in our DFT code, 128 runs (170 atoms): 112 to 731 s each on 16 vCPUs (AMD EPYC, Intel Xeon).", "HSE06 single point in our DFT code, 4 runs (170 atoms): 587 to 910 s each on 16 vCPUs (AMD EPYC, Intel Xeon)."]}